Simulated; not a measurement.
{"formula": "ErCuS2", "space_group": "Pnma", "property": "relaxed structure and formation energy", "method": {"name": "r²SCAN", "program": "our DFT code", "known_error": "On compounds of trivalent lanthanides with 4f in the core in our tests, it missed measured volumes by 1.5% and five formation enthalpies by 0.1 eV per atom on average. Its competing phases and elements may have used one too. Put on one zero, their energies agreed within 0.13 meV per atom in nine of ten, but about one magnetic run in fifty ended in another state."}, "notes": ["The hull is built from a list of measured and predicted phases of these elements, in the same method. Most of those were relaxed by a learned potential and then loosely by DFT, which in a few left the potential's cell as it was.", "A label such as S1 counts that element's sites, in the structure's order.", "Er is calculated as trivalent, with its 4f electrons held in the core, so their moment and levels are left out. Its PAW file is pslibrary's, regenerated with an added f projector that was set by agreement with VASP.", "Holding 4f in the core leaves false steps in formation energy from one lanthanide to the next. The energy above the hull mostly cancels these steps. A frozen 4f shell overstates the lanthanides' contraction. In our r²SCAN tests against measured cells, insulators' volumes were typically 2% too large with Pr or Nd and 1 to 2% too small with Dy to Tm, against 0.5% too large with Y, La or Lu.", "r²SCAN puts Cu's and Ag's filled d levels too high, so such a compound's gap is typically 0.6 to 1.1 eV too narrow, and can close."], "structure": {"cell": {"a": 13.279, "b": 3.911, "c": 6.214}, "sites": [["Er", "4c", 0.1341, 0.25, 0.0003], ["Cu", "4c", 0.4556, 0.25, 0.1216], ["S", "4c", 0.2956, 0.25, 0.2594], ["S", "4c", 0.4604, 0.25, 0.744]], "relaxed_in": "r²SCAN", "before_relaxation": {"source": "a calculated one from the Materials Project", "space_group": "P2_12_12_1", "cell": {"a": 3.962, "b": 6.243, "c": 13.334}, "sites": [["Er", "4a", 0.2274, 0.2501, 0.1337], ["Cu", "4a", 0.2023, 0.1485, 0.4462], ["S", "4a", 0.2286, 0.488, 0.9599], ["S", "4a", 0.2296, 0.0123, 0.7943]]}}, "values": {"formation_energy_eV_per_atom": -1.609, "energy_above_hull_meV_per_atom": 0, "band_gap_eV": 1.91, "gap_is_direct": false, "least_direct_gap_eV": 1.99, "density_g_per_cm3": 6.07, "volume_Å3_per_atom": 20.17, "magnetic_order_without_4f_moments": "none", "dimensions_of_bonding": 3, "is_polar": false, "nearest_neighbours_Å": {"Cu–S": 2.29, "Er–S": 2.63}, "neighbours": {"Er": "6 S at 2.63 to 2.77 Å and 3 Cu (2 at 3.28 and 1 at 3.34 Å) [ErS₆ octahedron, angles 86 to 96°]", "Cu": "4 S (1 at 2.29, 1 at 2.35 and 2 at 2.40 Å), 2 Cu at 2.74 Å and 3 Er (2 at 3.28 and 1 at 3.34 Å) [CuS₄ tetrahedron]", "S1": "1 Cu at 2.29 Å and 3 Er (2 at 2.63 and 1 at 2.68 Å)", "S2": "3 Cu (1 at 2.35 and 2 at 2.40 Å) and 3 Er (1 at 2.76 and 2 at 2.77 Å)"}, "shortest_distances_of_other_pairs_Å": {"Er–Er": 3.91}, "lowest_mixture_of_other_formulas": [{"formula": "ErCu3S3", "space_group": "R-3", "share_of_atoms": 0.583, "formation_energy_eV_per_atom": -1.017, "structure_is_from": "the Materials Project"}, {"formula": "Er2S3", "space_group": "Ia-3", "share_of_atoms": 0.417, "formation_energy_eV_per_atom": -2.407, "structure_is_by_analogy": true}], "energy_above_that_mixture_meV_per_atom": -13}, "measured": ["Measured at an unlisted temperature: a = 13.312 Å, b = 3.952 Å and c = 6.260 Å (Zeitschrift für Naturforschung B 62, 15, 2007; COD 7221518). The relaxed volume is 2.0% smaller. In the measured cell, the relaxed fractional coordinates put every atom within 0.14 Å of its measured place.", "Measured on CuErS2 (orthorhombic CuErS2 type, P212121): density 6 g/cm³ (X-ray density).", "Measured: volume 20.58 Å³/atom (diffraction)."], "notes_on_the_results": {"notes": ["DFT reaches this structure both by itself and after a learned potential has taken the relaxation's first steps. No distortion of lower symmetry was looked for, except any that an order of spins or orbitals brings, so the crystal may be unstable against one.", "The crystal's relaxation began in space group P2_12_12_1 with 16 atoms in the primitive cell, and ended within 0.03 Å of the higher symmetry of space group Pnma.", "Through its 6 S, Er shares edges with 4 Er and 3 Cu, and corners with 4 Er (Er–S–Er 129°) and 6 Cu. Through its 4 S, Cu shares edges with 3 Er and 2 Cu, and corners with 6 Er and 2 Cu (Cu–S–Cu 109°).", "The formation energy is relative to hcp Er (taken without spin, though weak 5d moments would lower that metal by about 20 meV per atom in r²SCAN with 4f frozen), fcc Cu and orthorhombic S₈.", "The Er₂S₃ in the mixture lies 11 meV per atom below a measured form, which is in space group P2_1/m (COD 1526828).", "Another structure of this formula, one built by analogy with a form of LuCuS₂, in space group P3m1, is level with the crystal, and its volume is about 2% smaller.", "The relaxed crystal is itself among the listed phases, one from the Materials Project, and the Materials Project or the COD lists a sample in its space group.", "No moments survive from a start with parallel spins.", "The band gap is indirect, from Γ to a point near k = (0, 0, 0.3). The least direct gap lies at Γ. Here k is in the reciprocal axes of the conventional cell."]}, "run_times": {"relaxation_and_ground_state": ["The learned potential PET-OMat, first guess at the structure, which DFT may not use (16 atoms): 12 s on 4 vCPUs (AMD EPYC).", "Our DFT code, r²SCAN single point, 3 runs (16 atoms): from 26 s (112 k-points) to 36 s (30 k-points, spin-polarised) on 4 vCPUs (AMD EPYC), summing to 96 s.", "Our DFT code, r²SCAN relaxation, 3 runs (16 atoms): from 34 s (24 k-points, 6 steps) to 40 s (30 k-points, 5 steps) on 4 vCPUs (AMD EPYC), summing to 1.8 min.", "Our DFT code, r²SCAN single point with band energies (16 atoms, 30 k-points, bands at 57 k-points): 13 s on 16 vCPUs (AMD EPYC).", "Our DFT code, r²SCAN single point with band energies (16 atoms, 30 k-points, bands at 17 k-points): 36 s on 4 vCPUs (AMD EPYC).", "Together these used 20 vCPU-minutes."]}}